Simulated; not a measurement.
{"formula": "Ba2InAl7", "space_group": "P-4m2", "property": "orbital make-up of the electronic states", "method": {"name": "r²SCAN, with Löwdin's projections of the states", "program": "our DFT code", "known_error": "In our tests on 61 crystals, our DFT code and VASP agreed within 0.05 eV on a centre and 1 point on a share nine times in ten, but another choice of orbitals often changes a share by 10 to 60% of itself, and typically moves a centre by 0.1 eV, or by 0.3 for an early metal's d and 0.7 for a metal's p."}, "notes": ["Our DFT code projects the states on free atoms' orbitals, made orthogonal by Löwdin's method, and our own script averages over energy, so counts and shares are approximate.", "A shell's centre is the mean energy of the middle 80% of its filled states, over all its element's atoms, and its marks are the means around their 10% and 90% points. Its count includes its share of the bonds, so a formally empty shell has one too.", "Energies are from the Fermi level, and states are counted down to −17 eV. A shell may have gaps between its marks, so its centre is a mean and needn't be a level. Weight in a distant band can pull a mark far out, and the centre too.", "Densities of states are of both spins, and are converged to about 5%, except beside narrow peaks and in dips. Those at the Fermi level are averaged over about 0.1 eV, so beside a steep edge they take in its tail.", "The rest of the states lies in shells that aren't named, such as most elements' outer s, or in no orbital, as between the atoms. Most metals' empty p shells aren't projected on, so their neighbours' counts and shares take in part of that weight.", "The empty d shell of Ba is projected on for the shares, and not for the counts.", "The d shell of Ba is wide enough to take in part of the neighbours' states, so its weight at the Fermi level can be too high.", "These states are calculated without spin–orbit coupling, which would split Ba 5p and In 5p."], "structure": {"cell": {"a": 4.636, "c": 11.36}, "sites": [["Ba", "2g", 0, 0.5, 0.254], ["In", "1a", 0, 0, 0], ["Al", "1b", 0.5, 0.5, 0], ["Al", "1c", 0.5, 0.5, 0.5], ["Al", "1d", 0, 0, 0.5], ["Al", "2g", 0, 0.5, 0.6278], ["Al", "2g", 0, 0.5, 0.8636]], "relaxed_in": "r²SCAN", "starting_structure": "a calculated one from the Alexandria database"}, "values": {"filled_shells": {"Ba 5p": {"electrons_per_atom": 5.9, "centre_eV": -13.75, "lower_mark_eV": -13.9, "upper_mark_eV": -12.7}, "In 5s": {"electrons_per_atom": 1.1, "centre_eV": -6.05, "lower_mark_eV": -8.7, "upper_mark_eV": -2.1}, "In 5p": {"electrons_per_atom": 2.3, "centre_eV": -3.26, "lower_mark_eV": -7.4, "upper_mark_eV": -0.9}, "Al 3p": {"electrons_per_atom": 2.4, "centre_eV": -2.93, "lower_mark_eV": -7.3, "upper_mark_eV": -0.8}}, "states_at_the_fermi_level_per_eV_per_atom": 0.22, "mean_states_per_eV_per_atom_in_ranges_from_the_fermi_level": {"−1.5 to 0 eV": 0.37, "−0.3 to 0 eV": 0.2, "0 to 0.3 eV": 0.24, "0 to 1.5 eV": 0.42}, "shares_at_the_fermi_level_percent": {"Al 3p": 56, "Ba 5d": 17, "In 5p": 7, "In 5s": 3, "the rest": 17}, "states_at_the_fermi_level_per_eV_per_atom_of_its_element": {"Ba 5d": 0.19, "In 5s": 0.068, "In 5p": 0.14, "Al 3p": 0.18}}, "ground_state": {"method": "r²SCAN", "program": "our DFT code", "energy_above_hull_meV_per_atom": 11, "magnetic_order": "none"}, "repeats": [{"of": "the analysis of the shells", "report": ["Our own script projected VASP's r²SCAN states of our DFT code's structure on free atoms' orbitals, made orthogonal by Löwdin's method, so counts and shares are approximate.", "Filled states per atom, of the shells that this analysis covers, with their centre, and in brackets their mean energies around the 10% and the 90% mark: Ba 5p, 5.9 electrons at −13.74 eV (−13.86 to −12.68); In 5s, 1.1 electrons at −6.01 eV (−8.66 to −1.99); In 5p, 2.3 electrons at −3.26 eV (−7.43 to −0.88); Al 3p, 2.4 electrons at −2.95 eV (−7.43 to −0.82).", "Energies are from the Fermi level, and states are counted down to −17 eV. A shell may have gaps between its marks, and a little weight in a distant band can pull either one far out."]}, {"of": "the analysis of the Fermi level", "report": ["Our own script projected VASP's r²SCAN states of our DFT code's structure on free atoms' orbitals, made orthogonal by Löwdin's method, so counts and shares are approximate.", "States at the Fermi level, per eV and per atom of each element: Ba 5d 0.192, In 5s 0.073, In 5p 0.151 and Al 3p 0.182. So the states there are 17% Ba 5d, 3% In 5s, 7% In 5p, 56% Al 3p and 17% in other orbitals. The d shell of Ba is wide enough to take in part of its neighbours' states, so its share can be too high.", "All the states, of both spins, per eV and atom: 0.226 at the Fermi level. Below it they average 0.202 over 0.3 eV and 0.375 over 1.5 eV, and above it 0.245 and 0.424.", "Within 1.5 eV of the Fermi level, and averaged over about 0.1 eV, that density is highest (0.63) at +1.20 eV. It is lowest (0.18) at −0.10 eV."]}], "notes_on_the_results": {"notes": ["Within 1.5 eV of the Fermi level the density of states, per eV and atom and averaged over about 0.1 eV, is highest (0.63) at +1.20 eV. Within 1.5 eV of the Fermi level it is lowest (0.18) at −0.10 eV."]}, "run_times": {"this_property": ["Our DFT code, r²SCAN single point with density of states, 2 runs (10 atoms, 192 k-points, 1,176-point k-mesh for the density of states): 27 to 29 s each on 16 vCPUs (AMD EPYC).", "Of these, the runs added for the analysis of the shells (methods run: r²SCAN) used 7.7 vCPU-minutes.", "Of these, the runs added for the analysis of the Fermi level (methods run: r²SCAN) used 7.2 vCPU-minutes.", "A calculation may also rest on runs that weren't added for it."]}}